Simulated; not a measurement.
{"formula": "Ag3Te2", "space_group": "P4mm", "property": "relaxed structure and formation energy", "method": {"name": "r²SCAN+rVV10", "program": "dft"}, "notes": ["A learned potential took the relaxation's first steps, and DFT finished it. No distortion of lower symmetry was looked for, except any that an order of spins or orbitals brings, so the crystal may be unstable against one.", "The values with spin–orbit coupling rest on a further run, with no atom moved. All the others leave it out.", "The hull is built from a list of measured and predicted phases of these elements, in the same method. Most of those were relaxed by a learned potential and then loosely by DFT, which in a few left the potential's cell as it was.", "In our tests the cohesive energies of 22 transition metals missed by 0.4 eV per atom on average, and a compound carries its elements' errors in proportion.", "The states at the Fermi level are averaged over about 0.1 eV.", "A label such as Ag1 counts that element's sites, in the structure's order.", "The formation energy is relative to fcc Ag and trigonal Te.", "Our list of phases has no other structure of this formula, so none was compared."], "values": {"formation_energy_eV_per_atom": -0.033, "energy_above_hull_meV_per_atom": 40, "cohesive_energy_eV_per_atom": 2.94, "band_gap_eV": 0.0, "states_at_fermi_level_per_eV_per_atom": 0.43, "unenhanced_sommerfeld_coefficient_mJ_per_K2_per_mol_of_atoms": 1.02, "density_g_per_cm3": 7.88, "volume_Å3_per_atom": 24.39, "magnetic_order": "none", "formation_energy_with_spin_orbit_eV_per_atom": -0.035, "band_gap_with_spin_orbit_eV": 0.0, "states_at_fermi_level_with_spin_orbit_per_eV_per_atom": 0.37, "dimensions_of_bonding": 3, "is_polar": true, "nearest_neighbours_Å": {"Ag–Te": 2.8}, "neighbours": {"Ag1": "5 Te (1 at 2.82 and 4 at 3.04 Å) and 4 Ag at 2.94 Å", "Ag2": "4 Te (2 at 2.80 and 2 at 2.98 Å) and 6 Ag (2 at 2.94 and 4 at 3.04 Å) [AgTe₄ tetrahedron, angles 92 to 116°]", "Te1": "5 Ag (4 at 2.80 and 1 at 2.82 Å)", "Te2": "8 Ag (4 at 2.98 and 4 at 3.04 Å)"}, "lowest_mixture_of_other_formulas": [{"formula": "Ag2Te", "space_group": "P2_1/c", "share_of_atoms": 0.9, "formation_energy_eV_per_atom": -0.081, "structure_is_from": "the Materials Project"}, {"formula": "Te", "share_of_atoms": 0.1}], "energy_above_that_mixture_meV_per_atom": 40}, "structure": {"cell": {"a": 4.293, "c": 6.618}, "sites": [["Ag", "1a", 0, 0, 0], ["Ag", "2c", 0.5, 0, 0.3033], ["Te", "1a", 0, 0, 0.5741], ["Te", "1b", 0.5, 0.5, -0.0081]], "relaxed_in": "r²SCAN+rVV10", "before_relaxation": {"source": "a guess, made by putting other elements into another crystal's structure, and relaxing or resizing it with learned potentials", "space_group": "P4mm", "cell": {"a": 4.385, "c": 6.583}, "sites": [["Ag", "1a", 0, 0, 0], ["Ag", "2c", 0.5, 0, 0.3107], ["Te", "1a", 0, 0, 0.5771], ["Te", "1b", 0.5, 0.5, 0.0091]]}}, "notes_on_the_results": {"notes": ["Through its 5 Te, Ag1 shares edges with 8 Ag, and corners with 16 Ag (Ag–Te–Ag 120 to 178°). Through its 4 Te, Ag2 shares edges with 6 Ag, and corners with 10 Ag (Ag–Te–Ag 92 to 130°).", "The relaxed crystal is itself among the listed phases, one built by analogy with a form of Cu₃Te₂.", "No lower state came from starting with parallel or opposed spins."], "on_the_method": {"known_error": "On compounds with a large volume per atom in our tests, it missed measured formation enthalpies by 0.06 eV per atom and volumes by 1.7% on average. Its competing phases and elements may have used any of our builds. Put on one zero, their energies agreed within 0.13 meV per atom in nine of ten, but about one magnetic run in fifty ended in another state."}}, "run_times": {"relaxation_and_ground_state": ["The learned potential PET-MAD, first guess at the structure, which DFT may not use (5 atoms): 12 s on 4 vCPUs (AMD EPYC).", "r²SCAN+rVV10 single point, 11 runs: from 7 s (5 atoms, 256 k-points, light settings) to 24 s (10 atoms, 128 k-points, spin-polarised, light settings) on 4 vCPUs (AMD EPYC), summing to 2.6 min.", "r²SCAN+rVV10 relaxation (5 atoms, 294 k-points, 6 steps): 11 s on 4 vCPUs (AMD EPYC).", "r²SCAN+rVV10 single point with band energies (5 atoms, 384 k-points, bands at 186 k-points): 31 s on 4 vCPUs (Intel Xeon).", "r²SCAN+rVV10 single point with density of states (5 atoms, 245 k-points, 1,960-point k-mesh for the density of states): 25 s on 4 vCPUs (Intel Xeon).", "r²SCAN+rVV10+SOC single point with density of states (5 atoms, 245 k-points, 1,960-point k-mesh for the density of states): 32 s on 16 vCPUs (Intel Xeon).", "Together these used 24 vCPU-minutes."]}}